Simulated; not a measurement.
{"formula": "RhPt3Sn", "space_group": "Cmcm", "property": "electric field gradients and quadrupole couplings", "method": {"name": "r²SCAN", "program": "dft", "known_error": "These runs use the DFT code's usual PAW data, as the ground state did."}, "notes": ["The gradients are for atoms at rest. Vzz is the tensor's principal value of largest size. A site's number counts its element's sites in the structure's order.", "Spin–orbit coupling is left out, which can move the gradients at and beside Pt and Sn. In our tests it moved some heavy elements' by next to nothing, and Bi's in Bi₂Se₃ by over half.", "The gradients are those of the magnetic state, whose order, uneven filling of the orbitals or slight distortion can give a site a gradient or an asymmetry that the structure's symmetry forbids. Where it makes a site's atoms differ, the largest is given.", "The remaining notes are on the crystal's structure and ground state.", "The magnetic orders were compared without spin–orbit coupling, which is strong on Rh, and can change which is lowest."], "caution": "Some of these results are doubtful; see the notes after them.", "values": {"sites": {"Rh": {"Vzz_1e21_V_per_m2": -4.21, "asymmetry": 0.46}, "Pt1": {"Vzz_1e21_V_per_m2": -5.22, "asymmetry": 0.68, "Vzz_axis": "along a"}, "Pt2": {"Vzz_1e21_V_per_m2": 8.85, "asymmetry": 0.09, "Vzz_axis": "along b"}, "Pt3": {"Vzz_1e21_V_per_m2": -7.08, "asymmetry": 0.18, "Vzz_axis": "along c"}, "Sn": {"Vzz_1e21_V_per_m2": -1.24, "asymmetry": 0.69}}}, "structure": {"cell": {"a": 3.993, "b": 19.868, "c": 3.98}, "sites": [["Rh", "4c", 0, 0.1506, 0.25], ["Pt", "4c", 0, 0.5518, 0.25], ["Pt", "4c", 0, 0.7494, 0.25], ["Pt", "4c", 0, 0.9507, 0.25], ["Sn", "4c", 0, 0.3517, 0.25]], "relaxed_in": "r²SCAN", "starting_structure": "a calculated one from the Alexandria database"}, "ground_state": {"method": "r²SCAN", "program": "dft", "energy_above_hull_meV_per_atom": 70, "magnetic_order": "ferromagnetic"}, "notes_on_the_results": {"notes": ["By Löwdin's projections in the DFT code, Pt1's d orbitals hold 9.01 electrons, and dxy + dx²−y² − (dxz + dyz)/2 − dz² is +0.03, with z along the axis of Vzz; Pt2's d orbitals hold 9.04 electrons, and dxy + dx²−y² − (dxz + dyz)/2 − dz² is 0.00, with z along the axis of Vzz; Pt3's d orbitals hold 9.01 electrons, and dxy + dx²−y² − (dxz + dyz)/2 − dz² is +0.03, with z along the axis of Vzz. These counts move charge from anions to cations, so they compare only between sites with like neighbours, and to about 0.03 electron. A positive imbalance makes Vzz more positive, but uneven p orbitals, which aren't counted, often outweigh it.", "The gradient at Pt1, Pt2 and Pt3 is what is left of large parts that cancel.", "At Rh and Sn, a coarser mesh of k-points may change the gradient by up to a quarter, or by 0.04 × 10²¹ V/m² where it is small.", "We haven't compared a gradient at Pt1, Pt2 and Pt3 with measurement, so the known error doesn't cover it.", "The remaining notes are on the crystal's structure and ground state.", "DFT often gives a metal weak moments that the real one lacks, so this one's may not be real.", "Spin–orbit coupling takes the ground state's largest spin moment from 0.36 to 0.23 μB."]}, "run_times": {"this_property": ["r²SCAN single point with electric field gradients (10 atoms, 2,520 k-points, spin-polarised): 3.5 min on 16 vCPUs (Intel Xeon).", "r²SCAN single point with electric field gradients on a coarser k-mesh as a check (10 atoms, 1,152 k-points, spin-polarised): 3.5 min on 16 vCPUs (Intel Xeon).", "r²SCAN single point (10 atoms, 560 k-points, spin-polarised): 60 s on 16 vCPUs (Intel Xeon).", "Together these used 2.2 vCPU-hours."]}}